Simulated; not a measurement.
{"title": "Si₃H₈(g) → Si₂H₅* + SiH₃*, at an adatom and the nearest rest atom (bare Si and bare Si) on Si(111)-2×2 with adatoms", "sort": "dissociative adsorption", "process": "epitaxy on Si from the vapour, or its doping, pretreatment or contamination", "equation": "Si₃H₈(g) → Si₂H₅* + SiH₃*", "surface": "Si(111)-2×2 with adatoms: one adatom over a second-layer atom (the T4 site) and one rest atom in each 2×2 unit, as a model of the clean face's larger reconstruction. It is clean. The site is an adatom and the nearest rest atom (Si and Si), which are bare. In the equation, * marks a group on the surface.", "molecules": ["trisilane"], "series": [{"series": "dissociative adsorption, as the reaction changes (crystal: Si; face: (111)-2×2 with adatoms; cover of the other sites: none; at an adatom and the nearest rest atom (bare Si and bare Si))", "what_changes": "the reaction", "here": "Si₃H₈(g) → Si₂H₅* + SiH₃*"}, {"series": "dissociative adsorption, as the crystal changes (reaction: Si₃H₈(g) → Si₂H₅* + SiH₃*; face: (111)-2×2 with adatoms; cover of the other sites: none; site: an adatom and the nearest rest atom)", "what_changes": "the crystal", "here": "Si, at an adatom and the nearest rest atom (bare Si and bare Si)"}], "method": {"slab": "The slab has 8 atomic layers, and was built at the bulk's r²SCAN+rVV10 lattice constants. Its lowest two layers are held, as is the underside's ending of H. The top's reconstruction and cover were chosen, and weren't tested against others. For this record DFT relaxed all but the 36 held atoms of the slab's 111 (Si₉₉H₁₂), in a periodic cell of 13.31 by 13.31 Å at 60° (1.54 nm²) that is 32.5 Å high. Any DFT that went into making the slab beforehand, as for its lattice constants, was done in our DFT code, another plane-wave PAW code.", "dft": "Plane-wave PAW DFT in VASP 6.6.1, with a cutoff of 500 eV, a 2×2 mesh of k-points shifted from Γ by 0.5 and 0.5 of a step, Gaussian smearing of 0.02 eV and a dipole correction. Each gas is one molecule in a box, at the same cutoff. The PAW datasets are VASP's H_GW and Si, whose projectors are applied in real space on slabs. Structures were converged on r²SCAN+rVV10's own forces, to 0.03 eV/Å unless a doubt says otherwise, by our optimiser, in which a learned potential only chooses the next point. Each energy is then a single point from a fresh start, with its total moment held at a whole number. Where a closed shell on a slab had orbitals that polarise easily, or a narrow gap, a start with opposed moments was tried too, and a triplet if that won, if the gap was narrow or, in r²SCAN+rVV10, if one atom had filled and empty levels close together. A molecule with a small gap was tried at other total moments. Other methods began from r²SCAN+rVV10's moments, and on a slab kept an open shell's total. The lowest state is given, and that search can miss a lower one. The values in HSE06-D3(BJ), rev-vdW-DF2 and RPBE are such single points on r²SCAN+rVV10's structures, and not those methods' own minima or saddles. RPBE has no dispersion term, so can put a state that dispersion binds, as it does a large adsorbed molecule, far too high. Short launches in RPBE start each run, seed its spins, and print the charges of r²SCAN+rVV10's orbitals, which they then hold still. Their energies and forces, of which VASP can warn, aren't used.", "search": "Paths were searched with the potential PET-MAD (PET-MAD-S 1.6, learned from r²SCAN without spin), with D3(BJ) added. From 4 choices of reacting atoms it relaxed 112 poses with the bonds half made, tried to climb from 19 of them to saddles, and drove the bonds from 10 other starts, and found 6 paths, repeats included. The choices were of these sorts: Si₂H₅ goes to the Si adatom and SiH₃ to the Si rest atom; Si₂H₅ goes to the Si rest atom and SiH₃ to the Si adatom. 4 of the lowest paths were then tried in DFT. The record gives one that runs downhill from the gas if there is one, and otherwise the lowest, preferring those without side reactions. Each saddle has a negative curvature in DFT, and was followed down on both sides. A lower path, or another reaction altogether, may exist. Any barrier between the gas and the path's start wasn't searched for in DFT.", "zero_point_terms": "They are harmonic, from the vibrations of 20 atoms at and around the reacting bonds, with all the others held. Each is for r²SCAN+rVV10's own states, and needn't suit a method whose value is between others. DFT's are from central differences of 0.03 Å, which soften the turning of an X–H, so that a free H₂'s or HF's reads up to about 200i cm⁻¹. "}, "known_errors": ["This sort of step missed our check against measurements. Against 3 measured activation energies of hydrides' and HCl's sticking on Si(001) and Ge(001), with zero-point terms added and the lowest of our mechanisms for each, r²SCAN+rVV10 was off by 0.33 eV on average (98% of their mean size), and too low in each. On the same structures the error was 0.26 eV (77%) in HSE06-D3(BJ), 0.21 eV (62%) in rev-vdW-DF2, 0.19 eV (57%) in RPBE. An apparent activation energy of sticking is only a rough measure of the saddle's energy from the gas. These checks, and any counts of repeated searches, are from calculations in our DFT code, another code. On our DFT code's structures for 81 cases, VASP's barriers and energies differed from that code's by a mean 0.016 eV in r²SCAN+rVV10 (1.4% of their mean size), by 0.009 eV or less in HSE06-D3(BJ) and RPBE (under 1%), and by 0.031 eV in rev-vdW-DF2 (3%). In the 38 quickest of 64 cases that were repeated whole, r²SCAN+rVV10's values differed by a median 0.013 eV (1%). But three of those searches ended with another path or site, and had values up to fourfold, or 1.5 eV, apart.", "In 94 random steps of this kind, a second search with two to four times the tries found a path more than 0.1 eV lower, or one with no barrier, in 6, where barriers averaged 1.0 eV. Six slower ones hadn't ended, and neither search can find a mechanism that wasn't among its routes.", "In our DFT code, a finer k-mesh moved barriers and reaction energies by under 0.01 eV on average (under 1%), and by 0.17 eV at most.", "Energies are electronic ones, extrapolated to no smearing, with no zero-point, thermal or entropy terms and no spin–orbit coupling. They hold for this slab and coverage, and the slab's size wasn't varied for this case."], "reacting_bonds": {"site_and_mechanism": "Si₂H₅ goes to the Si adatom and SiH₃ to the Si rest atom", "bonds_to_form": ["Si112–Si110", "Si113–Si3"], "bonds_to_break": ["Si112–Si113"]}, "outcome": "One saddle was found on the path.", "values": [{"quantity": "barrier", "definition": "The energy of the saddle less that of the adsorbed complex. The path itself starts 0.24 eV above the latter, and no barrier between those two was calculated.", "eV": {"r²SCAN+rVV10": 0.43, "HSE06-D3(BJ)": 0.5, "rev-vdW-DF2": 0.48, "RPBE": 0.37}, "agreement": "The slab's 3 methods with dispersion span 0.07 eV, or 16% of r²SCAN+rVV10's value.", "zero_point_term_to_add_eV": {"r²SCAN+rVV10": -0.01}}, {"quantity": "saddle's energy from the gas", "definition": "The energy of the saddle less that of the reactants apart. It's negative where the saddle lies below the gas's level.", "eV": {"r²SCAN+rVV10": -0.07, "HSE06-D3(BJ)": -0.25, "rev-vdW-DF2": -0.08, "RPBE": 0.6}, "agreement": "The slab's 3 methods with dispersion agree on the sign, and span 0.18 eV. RPBE, without dispersion, has the opposite sign to r²SCAN+rVV10.", "zero_point_term_to_add_eV": {"r²SCAN+rVV10": 0.0}}, {"quantity": "reverse barrier", "definition": "The energy of the saddle less that of the path's end.", "eV": {"r²SCAN+rVV10": 2.14, "HSE06-D3(BJ)": 2.25, "rev-vdW-DF2": 1.96, "RPBE": 2.01}, "agreement": "The slab's 3 methods with dispersion span 0.29 eV, or 14% of r²SCAN+rVV10's value.", "zero_point_term_to_add_eV": {"r²SCAN+rVV10": -0.05}}, {"quantity": "largest rise", "definition": "Each method's own largest rise from one state to a later one, between the reactants and the products, among the states that it calculated. In r²SCAN+rVV10 it's from the adsorbed complex to the saddle.", "eV": {"r²SCAN+rVV10": 0.43, "HSE06-D3(BJ)": 0.5, "rev-vdW-DF2": 0.48, "RPBE": 0.6}, "agreement": "The slab's 3 methods with dispersion span 0.07 eV, or 16% of r²SCAN+rVV10's value.", "zero_point_term_to_add_eV": {"r²SCAN+rVV10": -0.01}}, {"quantity": "adsorption energy", "definition": "The energy of the adsorbed complex less that of the reactants apart. It's negative where the gas binds, before it reacts. Only places near the reacting sites were searched.", "eV": {"r²SCAN+rVV10": -0.5, "HSE06-D3(BJ)": -0.75, "rev-vdW-DF2": -0.57, "RPBE": 0.23}, "agreement": "The slab's 3 methods with dispersion agree on the sign, and span 0.25 eV, or 50% of r²SCAN+rVV10's value. RPBE, without dispersion, has the opposite sign to r²SCAN+rVV10.", "zero_point_term_to_add_eV": {"r²SCAN+rVV10": 0.01}}, {"quantity": "reaction energy", "definition": "The energy of the path's end less that of the reactants apart. It's negative where the step releases energy. The product is the minimum in which this path ends, and may not be the lowest.", "eV": {"r²SCAN+rVV10": -2.21, "HSE06-D3(BJ)": -2.5, "rev-vdW-DF2": -2.04, "RPBE": -1.42}, "agreement": "The slab's 3 methods with dispersion agree on the sign, and span 0.46 eV, or 21% of r²SCAN+rVV10's value. RPBE, without dispersion, has the same sign as r²SCAN+rVV10.", "zero_point_term_to_add_eV": {"r²SCAN+rVV10": 0.05}}, {"quantity": "reaction energy to the lowest product found", "definition": "The same equation's energy, to the lowest product of a separate search over sites and conformers, which a learned potential proposed and DFT relaxed. No path to that product was calculated. This case's series take this value. Its route or site, before it relaxed: Si₂H₅ goes to the Si adatom and SiH₃ to the Si rest atom. In it Si3 is bonded to Si15, Si17, Si14 and Si113; Si4 is bonded to Si16, Si13, Si18 and Si110; Si110 is bonded to Si112, Si2, Si6, Si4 and Si16; Si112 is bonded to H122, H121, Si117 and Si110; Si113 is bonded to H115, H114, H116 and Si3.", "eV": {"r²SCAN+rVV10": -2.3, "HSE06-D3(BJ)": -2.61, "rev-vdW-DF2": -2.14, "RPBE": -1.46}, "agreement": "The slab's 3 methods with dispersion agree on the sign, and span 0.47 eV, or 20% of r²SCAN+rVV10's value. RPBE, without dispersion, has the same sign as r²SCAN+rVV10."}], "rate_constants": {"about": "log₁₀ of rates in s⁻¹ over one saddle at one site, by harmonic transition-state theory. Each takes its method's energies, and r²SCAN+rVV10's quantum vibrations of the atoms that the zero-point terms cover, with those under 50 cm⁻¹ raised to that. The spread is that of the methods with dispersion. It isn't the whole error, since tunnelling, other paths, anharmonic motion and the other atoms' entropy are left out. None is given where a barrier is too low for the theory, or from a molecule that the method binds by under 3kT. They haven't been checked against measurements, and aren't rates of growth or etching.", "tables": [{"of": "From the gas over the saddle. It's for a free site and an ideal gas at 1 Torr, and holds while adsorbed molecules mostly desorb again. None is given where they would mostly fill the site.", "rates": [{"celsius": 400, "log10_per_second": {"r²SCAN+rVV10": 0.7, "HSE06-D3(BJ)": 2.1, "rev-vdW-DF2": 0.8, "RPBE": -4.3}, "spread_in_decades": 1.4}, {"celsius": 600, "log10_per_second": {"r²SCAN+rVV10": 0.8, "HSE06-D3(BJ)": 1.8, "rev-vdW-DF2": 0.9, "RPBE": -3.1}, "spread_in_decades": 1.0}, {"celsius": 800, "log10_per_second": {"r²SCAN+rVV10": 0.8, "HSE06-D3(BJ)": 1.7, "rev-vdW-DF2": 0.9, "RPBE": -2.3}, "spread_in_decades": 0.9}, {"celsius": 1000, "log10_per_second": {"r²SCAN+rVV10": 0.9, "HSE06-D3(BJ)": 1.7, "rev-vdW-DF2": 1.0, "RPBE": -1.7}, "spread_in_decades": 0.8}]}, {"of": "From the adsorbed complex over the saddle. The molecule can desorb instead, so this doesn't rank gases by how readily they react.", "rates": [{"celsius": 400, "log10_per_second": {"r²SCAN+rVV10": 8.7, "HSE06-D3(BJ)": 8.2, "rev-vdW-DF2": 8.3, "RPBE": null}, "spread_in_decades": 0.5}, {"celsius": 600, "log10_per_second": {"r²SCAN+rVV10": 9.4, "HSE06-D3(BJ)": 9.1, "rev-vdW-DF2": 9.1, "RPBE": null}, "spread_in_decades": 0.3}, {"celsius": 800, "log10_per_second": {"r²SCAN+rVV10": 9.9, "HSE06-D3(BJ)": 9.6, "rev-vdW-DF2": 9.6, "RPBE": null}, "spread_in_decades": 0.3}, {"celsius": 1000, "log10_per_second": {"r²SCAN+rVV10": 10.2, "HSE06-D3(BJ)": 9.9, "rev-vdW-DF2": 10.0, "RPBE": null}, "spread_in_decades": 0.3}]}, {"of": "Backwards from the path's end over the saddle.", "rates": [{"celsius": 400, "log10_per_second": {"r²SCAN+rVV10": -3.5, "HSE06-D3(BJ)": -4.2, "rev-vdW-DF2": -2.1, "RPBE": -2.5}, "spread_in_decades": 2.1}, {"celsius": 600, "log10_per_second": {"r²SCAN+rVV10": 0.2, "HSE06-D3(BJ)": -0.4, "rev-vdW-DF2": 1.2, "RPBE": 0.9}, "spread_in_decades": 1.6}, {"celsius": 800, "log10_per_second": {"r²SCAN+rVV10": 2.5, "HSE06-D3(BJ)": 2.0, "rev-vdW-DF2": 3.3, "RPBE": 3.1}, "spread_in_decades": 1.3}, {"celsius": 1000, "log10_per_second": {"r²SCAN+rVV10": 4.0, "HSE06-D3(BJ)": 3.6, "rev-vdW-DF2": 4.8, "RPBE": 4.6}, "spread_in_decades": 1.2}]}]}, "notes": ["HSE06-D3(BJ)'s exact exchange is on VASP's coarser grid (PRECFOCK = Fast). "], "states": {"about": "All of these are r²SCAN+rVV10's, unless a key names another method. An atom's number is its place in the cell, and a bonded neighbour is any atom within about 1.3 times the sum of the covalent radii, which at a saddle can be a mere contact. Energies count from the surface before the step, with any arriving gas far away. An imaginary wavenumber is from DFT's curvature along a direction that the optimiser's model gave, so its size is roughly a lower limit. Stiff vibrations are the harmonic ones above 1300 cm⁻¹, of the atoms around the reacting bonds alone. A slab's gap and edges are those of the whole thin slab at its k-points, surface states and underside included, so they aren't the material's own. Those points omit Γ, so they can overstate even the slab's gap, and serve only to compare states. Where a molecule has no bound empty level, its LUMO is a state of its box. The dipole is the whole cell's, and is positive where its positive end is on top. Bader's charges are left out where their basins were doubtful, and on a slab with covalent bonds between like atoms, where their signs can mislead. Hirshfeld's are on another scale, and are usually several times smaller. ", "in_order": [{"state": "the surface before the step", "is": "a minimum", "bonded_neighbours_Å": {"Si3": "Si15 2.35, Si17 2.35, Si14 2.35", "Si110": "Si16 2.40, Si2 2.47, Si4 2.47, Si6 2.47"}, "hirshfeld_charges_e": {"Si3": -0.12, "Si110": 0.06}, "gap_eV": {"r²SCAN+rVV10": 0.79, "HSE06-D3(BJ)": 1.11}, "band_edges_from_the_vacuum_eV": {"r²SCAN+rVV10": {"highest_filled": -5.13, "lowest_empty": -4.34}, "HSE06-D3(BJ)": {"highest_filled": -5.26, "lowest_empty": -4.15}}, "dipole_e_Å": -0.23}, {"state": "the arriving gas", "is": "a molecule of Si₃H₈", "lengths_Å": {"Si112–Si113": 2.33}, "stiff_vibrations_per_cm": [2190, 2198, 2204, 2209, 2217, 2219, 2221, 2222], "bonded_neighbours_Å": {"Si112": "H121 1.49, H122 1.49, Si117 2.33, Si113 2.33", "Si113": "H114 1.48, H115 1.48, H116 1.48, Si112 2.33"}, "hirshfeld_charges_e": {"Si112": 0.14, "Si113": 0.21}, "homo_lumo_gap_eV": {"r²SCAN+rVV10": 6.36, "HSE06-D3(BJ)": 6.9}}, {"state": "the adsorbed complex", "is": "a minimum off the path, the lowest that was found with the gas whole, which may lie at another site", "energy_eV": -0.5, "lengths_Å": {"Si112–Si113": 2.34, "Si117–Si8": 3.58, "Si112–Si8": 3.71}, "stiff_vibrations_per_cm": [2157, 2175, 2177, 2187, 2196, 2197, 2200, 2204], "bonded_neighbours_Å": {"Si8": "Si20 2.35, Si18 2.35, Si22 2.35", "Si112": "H121 1.49, H122 1.49, Si113 2.34, Si117 2.34", "Si113": "H114 1.49, H116 1.49, H115 1.49, Si112 2.34", "Si117": "H118 1.49, H119 1.49, H120 1.49, Si112 2.34"}, "hirshfeld_charges_e": {"Si8": -0.07, "Si112": 0.12, "Si113": 0.19, "Si117": 0.19}, "gap_eV": {"r²SCAN+rVV10": 0.75, "HSE06-D3(BJ)": 1.08}, "dipole_e_Å": -0.3}, {"state": "the path's start", "is": "a minimum", "energy_eV": -0.25, "lengths_Å": {"Si112–Si110": 3.36, "Si113–Si3": 4.11, "Si112–Si113": 2.36}}, {"state": "the saddle", "is": "a saddle", "energy_eV": -0.07, "lengths_Å": {"Si112–Si110": 2.83, "Si113–Si3": 3.0, "Si112–Si113": 2.45}, "angles_deg": {"Si113–Si112–Si110": 75, "Si112–Si113–Si3": 151}, "stiff_vibrations_per_cm": [2143, 2158, 2177, 2200, 2202, 2213, 2219, 2220], "bonded_neighbours_Å": {"Si3": "Si15 2.34, Si17 2.35, Si14 2.35", "Si110": "Si4 2.47, Si2 2.48, Si6 2.48, Si16 2.48, Si112 2.83", "Si112": "H122 1.49, H121 1.49, Si117 2.36, Si113 2.45, Si110 2.83", "Si113": "H115 1.48, H114 1.48, H116 1.48, Si112 2.45"}, "hirshfeld_charges_e": {"Si3": -0.06, "Si110": 0.07, "Si112": 0.1, "Si113": 0.18}, "gap_eV": {"r²SCAN+rVV10": 0.76, "HSE06-D3(BJ)": 1.08}, "dipole_e_Å": -0.09}, {"state": "the path's end", "is": "a minimum", "energy_eV": -2.21, "lengths_Å": {"Si112–Si110": 2.36, "Si113–Si3": 2.34, "Si112–Si113": 5.01}, "stiff_vibrations_per_cm": [2172, 2184, 2188, 2201, 2202, 2204, 2218, 2224], "bonded_neighbours_Å": {"Si3": "Si15 2.33, Si17 2.34, Si14 2.34, Si113 2.34", "Si110": "Si112 2.36, Si2 2.47, Si4 2.47, Si6 2.47, Si16 2.69", "Si112": "H122 1.49, H121 1.49, Si117 2.34, Si110 2.36", "Si113": "H114 1.49, H115 1.49, H116 1.49, Si3 2.34"}, "hirshfeld_charges_e": {"Si3": -0.01, "Si110": 0.04, "Si112": 0.13, "Si113": 0.19}, "gap_eV": {"r²SCAN+rVV10": 0.69, "HSE06-D3(BJ)": 1.0}, "dipole_e_Å": -0.1}]}, "structures": {"about": "Positions in Å of the reacting groups and the atoms that hold them, with the vacuum along +z. The slab is periodic in its plane, so two bonded atoms may be printed a cell apart. The minima and saddles are r²SCAN+rVV10's.", "the path's start": "Si2 8.94 0.10 17.56; Si3 5.54 1.93 18.15; Si4 12.10 1.93 17.56; Si6 8.94 3.75 17.57; Si14 6.59 0.13 17.05; Si15 3.47 1.93 17.04; Si16 9.99 1.93 16.43; Si17 6.59 3.72 17.05; Si110 10.00 1.93 18.84; Si112 10.02 1.72 22.20; Si113 7.74 1.74 21.62; H114 7.40 3.01 20.93; H115 7.40 0.59 20.75; H116 6.93 1.65 22.87; Si117 10.18 1.77 24.53; H118 11.60 1.77 24.98; H119 9.52 3.00 25.04; H120 9.49 0.58 25.10; H121 10.69 0.49 21.68; H122 10.73 2.90 21.64", "the saddle": "Si2 8.95 0.12 17.58; Si3 5.54 1.93 18.02; Si4 12.07 1.93 17.61; Si6 8.95 3.74 17.57; Si14 6.61 0.09 17.02; Si15 3.41 1.93 17.03; Si16 9.99 1.93 16.44; Si17 6.61 3.76 17.01; Si110 9.97 1.93 18.92; Si112 9.34 1.98 21.67; Si113 7.17 1.96 20.53; H114 7.29 3.27 19.86; H115 7.30 0.64 19.87; H116 6.11 1.96 21.57; Si117 8.37 2.05 23.82; H118 9.40 2.11 24.89; H119 7.51 3.25 23.92; H120 7.54 0.84 24.02; H121 10.19 0.76 21.68; H122 10.20 3.20 21.62", "the path's end": "Si2 9.02 0.18 17.64; Si3 5.55 1.93 17.75; Si4 12.00 1.92 17.62; Si6 9.01 3.67 17.64; Si14 6.69 0.02 17.01; Si15 3.34 1.93 16.99; Si16 9.99 1.92 16.39; Si17 6.69 3.82 17.01; Si110 10.00 1.92 19.08; Si112 10.40 1.92 21.40; Si113 5.56 1.94 20.09; H114 5.85 3.31 20.59; H115 6.63 1.02 20.57; H116 4.26 1.49 20.63; Si117 8.63 1.63 22.91; H118 9.18 1.71 24.29; H119 7.60 2.68 22.75; H120 8.00 0.30 22.73; H121 11.39 0.83 21.63; H122 11.07 3.22 21.70"}, "run_times": ["relaxations with the learned potential PET-MAD and D3(BJ) (111 atoms): 51 s on 8 vCPUs (AMD EPYC).", "search for the step's paths with the learned potential PET-MAD and D3(BJ) (122 atoms): 2,509 s on 16 vCPUs (Intel Xeon).", "r²SCAN+rVV10 relaxation in VASP, with the learned potential PET-MAD choosing the steps, 7 runs (111 to 122 atoms): 1,221 to 2,425 s each on 32 vCPUs (AMD EPYC, Intel Xeon).", "r²SCAN+rVV10 single point in VASP, after a rough start in RPBE, 10 runs (111 to 122 atoms): 507 to 1,194 s each on 32 vCPUs (AMD EPYC, Intel Xeon).", "r²SCAN+rVV10 relaxation of a molecule in VASP, with the learned potential PET-MAD choosing the steps (11 atoms): 246 s on 8 vCPUs (Intel Xeon).", "r²SCAN+rVV10 single point of a molecule in VASP, after a rough start in RPBE (11 atoms): 153 s on 8 vCPUs (Intel Xeon).", "r²SCAN+rVV10 search for saddles and their ends in VASP, with the learned potential PET-MAD choosing the steps (122 atoms): 33,160 s on 32 vCPUs (AMD EPYC).", "rev-vdW-DF2 single point of a molecule in VASP, after a rough start in RPBE (11 atoms): 67 s on 8 vCPUs (AMD EPYC).", "RPBE single point of a molecule in VASP, after a rough start in RPBE (11 atoms): 53 s on 8 vCPUs (Intel Xeon).", "HSE06-D3(BJ) single point of a molecule in VASP, after a rough start in RPBE (11 atoms): 43 s on 8 vCPUs (AMD EPYC).", "rev-vdW-DF2 single point in VASP, after a rough start in RPBE, 5 runs (111 to 122 atoms): 577 to 817 s each on 32 vCPUs (AMD EPYC, Intel Xeon).", "RPBE single point in VASP, after a rough start in RPBE, 5 runs (111 to 122 atoms): 242 to 296 s each on 32 vCPUs (AMD EPYC, Intel Xeon).", "HSE06-D3(BJ) single point in VASP, after a rough start in RPBE, 5 runs (111 to 122 atoms): 2,168 to 4,711 s each on 32 vCPUs (AMD EPYC, Intel Xeon).", "r²SCAN+rVV10 force constants by finite differences in VASP, 4 runs (111 to 122 atoms): 10,161 to 29,546 s each on 32 vCPUs (AMD EPYC, Intel Xeon).", "r²SCAN+rVV10 force constants by finite differences in VASP (11 atoms): 2,458 s on 8 vCPUs (AMD EPYC).", "search for the lowest product with the learned potential PET-MAD and D3(BJ) (122 atoms): 545 s on 16 vCPUs (AMD EPYC)."]}